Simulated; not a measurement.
{"formula": "K3UCl7", "space_group": "Cm", "property": "effective masses", "method": {"name": "r²SCAN+U without spin–orbit coupling or phonons, as the bare bands' conductivity masses, averaged over each edge's carriers at 300 K", "program": "The DFT code and BoltzTraP2 26.3.1"}, "notes": ["A carrier's mass is the harmonic mean over directions.", "The distance to the next band is the least at one k-point, among the states within 0.1 eV of the edge.", "A density-of-states mass is that of one band with both spins which would hold as many carriers.", "The moments are held in their order, which a real crystal may have lost at 300 K. Another order, even of nearly the same energy, can halve or double a heavy mass.", "Values are capped at 50 mₑ. A heavier mass is only rough, and the interpolation's noise can make it far too light.", "These masses can depend strongly on the U, and with the same U two codes differed by a quarter in one of our tests. Real carriers in such a crystal may hop as small polarons, which are left out.", "In reality an actinide's 5f bands are much changed by spin–orbit coupling and by correlation, which are left out, so the figures for any edge that is made of them are only a rough guide.", "Coordinates of k are in the reciprocal axes of the conventional cell.", "The remaining notes are on the crystal's structure and ground state.", "The ground state's moments on uranium are the spins alone, without the orbital moments that spin–orbit coupling brings. The real moments on uranium, and their order, may be quite different, or they may vanish.", "In our tests on UO₂, CeO₂ and CeF₃, the gap in r²SCAN+U was about 1 to 3 eV too narrow (against the measured gaps in Chen and Kaltsoyannis, J. Phys. Chem. C 126, 11426, 2022; Lukens et al., Chemical Science, 2023; and Itoh et al., Journal of Luminescence, 2009).", "With spin–orbit coupling a gap in r²SCAN+U is usually too narrow, so it needn't be nearer the real one than the gap without.", "r²SCAN+U can choose the wrong magnetic order, or give one to a crystal that really has none."], "caution": "Some of these results are doubtful; see the notes after them.", "structure": {"cell": {"a": 10.627, "b": 9.954, "c": 8.126, "beta": 125.89}, "sites": [["K", "2a", 0, 0, 0], ["K", "4b", -0.0058, 0.2732, 0.4123], ["U", "2a", 0.447, 0, 0.8599], ["Cl", "2a", 0.1425, 0, 0.4824], ["Cl", "2a", 0.302, 0, 0.0385], ["Cl", "2a", 0.6309, 0, 0.739], ["Cl", "4b", 0.1428, 0.3294, 0.1696], ["Cl", "4b", 0.3783, 0.2521, 0.7003]], "relaxed_in": "r²SCAN+U (U = 1 eV on uranium)", "starting_structure": "a calculated one from the Alexandria database"}, "values": {"electron_mass_mₑ": "over 50", "electron_masses_by_direction_mₑ": {"at 17° from c": "over 50", "along b": "over 50", "at 17° from the normal to the bc plane": "over 50"}, "electron_density_of_states_mass_mₑ": 17, "effective_density_of_conduction_states_at_300_K_per_cm3": 1.8e+21, "conduction_bottom_at": "zone-boundary point k = (0, 0, 0.5)", "distance_to_the_next_conduction_band_of_its_spin_eV": 0.18, "distance_to_the_conduction_bottom_of_the_other_spin_eV": 1.04, "hole_mass_mₑ": 36, "hole_masses_by_direction_mₑ": {"at 4° from the normal to the ab plane": 20, "along b": 34, "at 4° from a": "over 50"}, "hole_density_of_states_mass_mₑ": 11, "effective_density_of_valence_states_at_300_K_per_cm3": 9.5e+20, "valence_top_at": "zone-boundary point k = (0, 1, 0)", "distance_to_the_next_valence_band_of_its_spin_eV": 0.07, "distance_to_the_valence_top_of_the_other_spin_eV": 0.4}, "ground_state": {"method": "r²SCAN+U", "program": "dft", "energy_above_hull_meV_per_atom": 29, "magnetic_order": "ferromagnetic", "kind_of_order_is_decided_in_this_method": false}, "notes_on_the_results": {"notes": ["The conduction band comes within 0.02 eV of its bottom at a point near k = (0.55, 0, −0.72) too.", "Electrons, whose edge lies at the zone-boundary point k = (0, 0, 0.5): 83 mₑ at 17° from c, 270 along b and 520 at 17° from the normal to the bc plane, with a harmonic mean of 170. Their band comes within 0.02 eV of that edge at a point near k = (0.55, 0, −0.72), where the gap counts as direct. Their density-of-states mass, that of one band with both spins which would hold as many carriers as all their valleys do, is 17.0 mₑ. At the edge's own wavevector, the next band of its spin lies 0.21 eV higher. Among the states within 0.1 eV of the edge, that vertical distance falls to about 0.18 eV. The other spin's edge lies about 1.04 eV higher.", "The valence band comes within 0.02 eV of its top at a point near k = (0.55, 0, −0.72) too.", "Holes, whose edge lies at the zone-boundary point k = (0, 1, 0): 19.8 mₑ at 4° from the normal to the ab plane, 33.8 along b and 330 at 4° from a, with a harmonic mean of 36.0. Their band comes within 0.02 eV of that edge at a point near k = (0.55, 0, −0.72), where the gap counts as direct. Their density-of-states mass, that of one band with both spins which would hold as many carriers as all their valleys do, is 11.3 mₑ. At the edge's own wavevector, the next band of its spin lies 0.15 eV lower. Among the states within 0.1 eV of the edge, that vertical distance falls to about 0.07 eV. The other spin's edge lies about 0.40 eV lower.", "HSE06 puts the conduction bottom at zone-boundary point k = (0, 1, 0), so the electrons' masses may differ from these.", "The gap of these bands, 1.76 eV, is well under HSE06's, 3.23, so their edges may be other states than the real ones, or have other shapes.", "The remaining notes are on the crystal's structure and ground state.", "The magnetic order is undecided, since the lowest states are too close to rank with confidence. The spins lie 7.3 Å or more apart and hardly couple, so they would be paramagnetic at all but the lowest temperatures."], "on_the_method": {"known_error": "We have no test on magnets or on bands as narrow as its electrons' and holes', whose masses depend strongly on the functional and the U, and whose real carriers often hop as small polarons."}}, "run_times": {"this_property": ["r²SCAN+U single point with band energies, 5 runs (11 atoms, 150 k-points, spin-polarised): from 73 s (bands at 1 k-point) to 3.6 min (bands at 320 k-points) on 16 vCPUs (Intel Xeon), summing to 12 min.", "BoltzTraP2, band interpolation and Boltzmann transport (11 atoms, 7 bands, 88 irreducible k-points): 4 s on 4 vCPUs (AMD EPYC).", "Together these used 3.1 vCPU-hours."]}}